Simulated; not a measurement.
{"formula": "Ba4SrLa3Te8", "space_group": "R-3m", "property": "electric field gradients and quadrupole couplings", "method": {"name": "r²SCAN+rVV10", "program": "dft", "known_error": "In our tests on 74 crystals, 83 quadrupole couplings of various elements lay typically 10% from the measured ones, and within 25% four times in five, though small ones can be far off."}, "notes": ["The gradients are for atoms at rest. Vzz is the tensor's principal value of largest size. A coupling is the size of eQVzz/h, for the isotope's tabulated quadrupole moment Q (Stone, IAEA, INDC(NDS)-0833, 2021). A site's number counts its element's sites in the structure's order.", "Spin–orbit coupling is left out, which can move the gradients at and beside Te. In our tests it moved some heavy elements' by next to nothing, and Bi's in Bi₂Se₃ by over half."], "caution": "Some of these results are doubtful; see the notes after them.", "values": {"sites": {"Ba1": {"Vzz_1e21_V_per_m2": -1.97, "asymmetry": 0.0, "isotope": "137Ba", "quadrupole_coupling_size_MHz": 11.2, "highest_NQR_line_MHz": 5.61}, "Ba2": {"Vzz_1e21_V_per_m2": -1.7, "asymmetry": 0.17, "isotope": "137Ba", "quadrupole_coupling_size_MHz": 9.7, "highest_NQR_line_MHz": 4.87}, "Sr": {"Vzz_1e21_V_per_m2": 0.51, "asymmetry": 0.0, "isotope": "87Sr", "quadrupole_coupling_size_MHz": 3.78, "highest_NQR_line_MHz": 0.63}, "La": {"Vzz_1e21_V_per_m2": 0.68, "asymmetry": 0.18, "Vzz_axis": "along c", "isotope": "139La", "quadrupole_coupling_size_MHz": 3.36, "highest_NQR_line_MHz": 0.718}, "Te1": {"Vzz_1e21_V_per_m2": null}, "Te2": {"Vzz_1e21_V_per_m2": -1.39, "asymmetry": 0.19}}}, "structure": {"cell": {"a": 9.461, "c": 23.601}, "sites": [["Ba", "3a", 0, 0, 0], ["Ba", "9e", 0.5, 0, 0], ["Sr", "3b", 0, 0, 0.5], ["La", "9d", 0.5, 0, 0.5], ["Te", "6c", 0, 0, 0.2434], ["Te", "18h", 0.1651, 0.8349, 0.0896]], "relaxed_in": "r²SCAN+rVV10", "starting_structure": "a calculated one from the Alexandria database"}, "ground_state": {"method": "r²SCAN+rVV10", "program": "dft", "energy_above_hull_meV_per_atom": 28, "magnetic_order": "none"}, "notes_on_the_results": {"notes": ["In 10²¹ V/m², Vzz comes out as −0.32 (asymmetry 0.00) at Te1. That isn't given as a value, since it changes much with the k-points.", "At La, a coarser mesh of k-points changes the gradient by 12%.", "At Ba1, Ba2, Sr and Te2, a coarser mesh of k-points may change the gradient by up to a quarter, or by 0.04 × 10²¹ V/m² where it is small."]}, "run_times": {"this_property": ["r²SCAN+rVV10 single point with electric field gradients, 2 runs (16 atoms): 27 s (196 k-points) and 36 s (7×7×7 k-mesh) on 16 vCPUs (Intel Xeon)."]}}